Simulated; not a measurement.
{"series": "Ions by the loss of X from TaX4, in the gas", "what_changes": "the ligand X", "about": "These values are gathered from the members' own records, and the series may have further members that aren't given here. A pair of members is compared in the methods that have both. The methods disagree on it if two put it in opposite orders, each by more than any stated margin, and it's otherwise too close to tell if one is within that margin. Signs are counted likewise. A percentage is null where the mean size is within the margin. Agreement between methods doesn't show that they're right.", "quantities": [{"quantity": "the threshold at 0 K of dissociative attachment, with the electron on what is lost, in eV", "methods_and_checks": ["A threshold is the least energy that an electron has to bring for the parts at rest, with no barrier or resonance calculated, and a negative one means that the step gives out energy. Single points in PySCF, in a triple-zeta basis with diffuse functions (quadruple zeta for CCSD(T)), on ωB97X-D3(BJ) structures, with a shared spin–orbit shift and, unless the value is vertical, zero-point energy. A member may never have been made. Each ion has the lowest form that any start reached. Other isomers weren't searched for, and may lie lower. Thresholds of attachment aren't checked against measurements."], "members": [{"member": "e⁻ + TaH4 → TaH3 + H⁻ (X = H)", "ωB97M-V": 2.29, "PBE0-D3(BJ)": 2.32, "r²SCAN-D4": 2.26, "B2GP-PLYP-D3(BJ)": 2.46, "CCSD(T)": 2.28}, {"member": "e⁻ + TaMe4 → TaMe3 + CH3⁻ (X = Me)", "note": "TaMe4 keeps 1 imaginary mode, of up to 132i cm⁻¹, which pushing the atoms that way didn't remove. The triplet of TaMe3 lies too close to its singlet to be sure of its spin. Its own record has more doubts.", "ωB97M-V": 3.01, "PBE0-D3(BJ)": 3.14, "r²SCAN-D4": 3.03, "B2GP-PLYP-D3(BJ)": 3.09, "CCSD(T)": 2.94}, {"member": "e⁻ + TaCl4 → TaCl3 + Cl⁻ (X = Cl)", "note": "The methods disagree on the spin of TaCl3: the triplet is lower in PBE0-D3(BJ), by up to 0.03 eV. The relaxed TaCl3 is taken as the singlet in every method. In ωB97M-V, TaCl3 is a mixture of spins (⟨S²⟩ is 0.43, against 0.00 for a pure singlet), and no energy is corrected for that.", "ωB97M-V": 0.68, "PBE0-D3(BJ)": 0.89, "r²SCAN-D4": 0.87, "B2GP-PLYP-D3(BJ)": 0.88, "CCSD(T)": 0.74}, {"member": "e⁻ + TaBr4 → TaBr3 + Br⁻ (X = Br)", "note": "The singlet of TaBr3 lies too close to its triplet to be sure of its spin.", "ωB97M-V": 0.49, "PBE0-D3(BJ)": 0.58, "r²SCAN-D4": 0.59, "B2GP-PLYP-D3(BJ)": 0.75, "CCSD(T)": 0.51}, {"member": "e⁻ + TaI4 → TaI3 + I⁻ (X = I)", "note": "The singlet of TaI3 lies too close to its triplet to be sure of its spin.", "ωB97M-V": 0.04, "PBE0-D3(BJ)": 0.21, "r²SCAN-D4": 0.16, "B2GP-PLYP-D3(BJ)": 0.5, "CCSD(T)": 0.11}, {"member": "e⁻ + Ta(NH2)4 → Ta(NH2)3 + NH2⁻ (X = NH2, amido)", "ωB97M-V": 3.3, "PBE0-D3(BJ)": 3.46, "r²SCAN-D4": 3.4, "B2GP-PLYP-D3(BJ)": 3.29, "CCSD(T)": 3.13}, {"member": "e⁻ + Ta(NMe2)4 → Ta(NMe2)3 + NMe2⁻ (X = NMe2, dimethylamido)", "ωB97M-V": 3.16, "PBE0-D3(BJ)": 3.2, "r²SCAN-D4": 3.05, "B2GP-PLYP-D3(BJ)": 3.16}, {"member": "e⁻ + Ta(OH)4 → Ta(OH)3 + OH⁻ (X = OH, hydroxo)", "ωB97M-V": 2.66, "PBE0-D3(BJ)": 2.88, "r²SCAN-D4": 3.03, "B2GP-PLYP-D3(BJ)": 2.67, "CCSD(T)": 2.55}, {"member": "e⁻ + Ta(OMe)4 → Ta(OMe)3 + OCH3⁻ (X = OMe, methoxo)", "ωB97M-V": 2.26, "PBE0-D3(BJ)": 2.4, "r²SCAN-D4": 2.56, "B2GP-PLYP-D3(BJ)": 2.33}, {"member": "e⁻ + Ta(OEt)4 → Ta(OEt)3 + OEt⁻ (X = OEt, ethoxo)", "ωB97M-V": 2.17, "PBE0-D3(BJ)": 2.29, "r²SCAN-D4": 2.41, "B2GP-PLYP-D3(BJ)": 2.23}, {"member": "e⁻ + Ta(SH)4 → Ta(SH)3 + SH⁻ (X = SH, sulfanyl)", "note": "Ta(SH)3 has 3 further Ta–H contacts at a bonding distance (2.16, 2.17, 2.18 Å). The methods disagree on the spin of Ta(SH)3: the triplet is lower in PBE0-D3(BJ) and r²SCAN-D4, by up to 0.10 eV. The relaxed Ta(SH)3 is taken as the singlet in every method.", "ωB97M-V": 1.39, "PBE0-D3(BJ)": 1.66, "r²SCAN-D4": 1.62, "B2GP-PLYP-D3(BJ)": 1.59, "CCSD(T)": 1.37}], "agreement": {"margin": 0.05, "all methods": {"on_each_member's_sign": {"agree": 10, "disagree": 0, "too_close_to_tell": 1}, "on_each_pair's_order": {"agree": 50, "disagree": 2, "too_close_to_tell": 3}}, "PBE0-D3(BJ) against ωB97M-V": {"on_each_member's_sign": {"agree": 10, "disagree": 0, "too_close_to_tell": 1}, "on_each_pair's_order": {"agree": 53, "disagree": 0, "too_close_to_tell": 2}, "mean_difference": 0.144, "mean_absolute_difference_as_percent_of_the_mean_size": 7.4, "mean_absolute_difference_in_changes_between_members_as_percent_of_their_mean_size": 6.6}, "r²SCAN-D4 against ωB97M-V": {"on_each_member's_sign": {"agree": 10, "disagree": 0, "too_close_to_tell": 1}, "on_each_pair's_order": {"agree": 50, "disagree": 1, "too_close_to_tell": 4}, "mean_difference": 0.139, "mean_absolute_difference_as_percent_of_the_mean_size": 8.4, "mean_absolute_difference_in_changes_between_members_as_percent_of_their_mean_size": 12.9}, "B2GP-PLYP-D3(BJ) against ωB97M-V": {"on_each_member's_sign": {"agree": 10, "disagree": 0, "too_close_to_tell": 1}, "on_each_pair's_order": {"agree": 54, "disagree": 0, "too_close_to_tell": 1}, "mean_difference": 0.136, "mean_absolute_difference_as_percent_of_the_mean_size": 7.1, "mean_absolute_difference_in_changes_between_members_as_percent_of_their_mean_size": 11.8}, "CCSD(T) against ωB97M-V": {"on_each_member's_sign": {"agree": 7, "disagree": 0, "too_close_to_tell": 1}, "on_each_pair's_order": {"agree": 28, "disagree": 0}, "mean_difference": -0.0288, "mean_absolute_difference_as_percent_of_the_mean_size": 3.8, "mean_absolute_difference_in_changes_between_members_as_percent_of_their_mean_size": 6.6}}}, {"quantity": "the threshold at 0 K of dissociative ionisation, in eV", "methods_and_checks": ["A threshold is the least energy that an electron has to bring for the parts at rest, with no barrier or resonance calculated, and a negative one means that the step gives out energy. Single points in PySCF, in a triple-zeta basis with diffuse functions (quadruple zeta for CCSD(T)), on ωB97X-D3(BJ) structures, with a shared spin–orbit shift and, unless the value is vertical, zero-point energy. A member may never have been made. Each ion has the lowest form that any start reached. Other isomers weren't searched for, and may lie lower. The check that follows covers only the members that are marked as within it. On 16 measured thresholds of dissociative ionisation (of halomethanes, three hydrides and three carbonyls), ωB97M-V is off by a mean of 0.25 eV (2.1%), which passes the limit of 3% that was set beforehand, as do its trends."], "members": [{"member": "e⁻ + TaH4 → TaH3⁺ + H + 2 e⁻ (X = H)", "ωB97M-V": 10.79, "PBE0-D3(BJ)": 10.71, "r²SCAN-D4": 10.76, "B2GP-PLYP-D3(BJ)": 10.68, "CCSD(T)": 10.76}, {"member": "e⁻ + TaMe4 → TaMe3⁺ + CH3 + 2 e⁻ (X = Me)", "note": "TaMe4 keeps 1 imaginary mode, of up to 132i cm⁻¹, which pushing the atoms that way didn't remove.", "ωB97M-V": 9.28, "PBE0-D3(BJ)": 9.12, "r²SCAN-D4": 8.95, "B2GP-PLYP-D3(BJ)": 9.16, "CCSD(T)": 9.27}, {"member": "e⁻ + TaCl4 → TaCl3⁺ + Cl + 2 e⁻ (X = Cl)", "ωB97M-V": 11.96, "PBE0-D3(BJ)": 11.92, "r²SCAN-D4": 11.92, "B2GP-PLYP-D3(BJ)": 11.89, "CCSD(T)": 11.85}, {"member": "e⁻ + TaI4 → TaI3⁺ + I + 2 e⁻ (X = I)", "ωB97M-V": 10.12, "PBE0-D3(BJ)": 10.17, "r²SCAN-D4": 10.07, "B2GP-PLYP-D3(BJ)": 10.19, "CCSD(T)": 9.96}, {"member": "e⁻ + Ta(NH2)4 → Ta(NH2)3⁺ + NH2 + 2 e⁻ (X = NH2, amido)", "ωB97M-V": 9.61, "PBE0-D3(BJ)": 9.43, "r²SCAN-D4": 9.27, "B2GP-PLYP-D3(BJ)": 9.52, "CCSD(T)": 9.54}, {"member": "e⁻ + Ta(NMe2)4 → Ta(NMe2)3⁺ + NMe2 + 2 e⁻ (X = NMe2, dimethylamido)", "ωB97M-V": 8.61, "PBE0-D3(BJ)": 8.41, "r²SCAN-D4": 8.2, "B2GP-PLYP-D3(BJ)": 8.5}, {"member": "e⁻ + Ta(OH)4 → Ta(OH)3⁺ + OH + 2 e⁻ (X = OH, hydroxo)", "ωB97M-V": 10.71, "PBE0-D3(BJ)": 10.63, "r²SCAN-D4": 10.71, "B2GP-PLYP-D3(BJ)": 10.66, "CCSD(T)": 10.68}, {"member": "e⁻ + Ta(OMe)4 → Ta(OMe)3⁺ + OCH3 + 2 e⁻ (X = OMe, methoxo)", "ωB97M-V": 9.52, "PBE0-D3(BJ)": 9.39, "r²SCAN-D4": 9.44, "B2GP-PLYP-D3(BJ)": 9.49}, {"member": "e⁻ + Ta(OEt)4 → Ta(OEt)3⁺ + OEt + 2 e⁻ (X = OEt, ethoxo)", "note": "OEt keeps 1 imaginary mode, of up to 64i cm⁻¹, which pushing the atoms that way didn't remove.", "ωB97M-V": 9.35, "PBE0-D3(BJ)": 9.18, "r²SCAN-D4": 9.22, "B2GP-PLYP-D3(BJ)": 9.32}, {"member": "e⁻ + Ta(SH)4 → Ta(SH)3⁺ + SH + 2 e⁻ (X = SH, sulfanyl)", "ωB97M-V": 10.79, "PBE0-D3(BJ)": 10.81, "r²SCAN-D4": 10.7, "B2GP-PLYP-D3(BJ)": 10.78, "CCSD(T)": 10.72}], "agreement": {"margin": 0.05, "all methods": {"on_each_member's_sign": {"agree": 10, "disagree": 0}, "on_each_pair's_order": {"agree": 40, "disagree": 2, "too_close_to_tell": 3}}, "PBE0-D3(BJ) against ωB97M-V": {"on_each_member's_sign": {"agree": 10, "disagree": 0}, "on_each_pair's_order": {"agree": 43, "disagree": 0, "too_close_to_tell": 2}, "mean_difference": -0.097, "mean_absolute_difference_as_percent_of_the_mean_size": 1.1, "mean_absolute_difference_in_changes_between_members_as_percent_of_their_mean_size": 8.8}, "r²SCAN-D4 against ωB97M-V": {"on_each_member's_sign": {"agree": 10, "disagree": 0}, "on_each_pair's_order": {"agree": 40, "disagree": 1, "too_close_to_tell": 4}, "mean_difference": -0.15, "mean_absolute_difference_as_percent_of_the_mean_size": 1.5, "mean_absolute_difference_in_changes_between_members_as_percent_of_their_mean_size": 14.5}, "B2GP-PLYP-D3(BJ) against ωB97M-V": {"on_each_member's_sign": {"agree": 10, "disagree": 0}, "on_each_pair's_order": {"agree": 42, "disagree": 0, "too_close_to_tell": 3}, "mean_difference": -0.055, "mean_absolute_difference_as_percent_of_the_mean_size": 0.7, "mean_absolute_difference_in_changes_between_members_as_percent_of_their_mean_size": 5.8}, "CCSD(T) against ωB97M-V": {"on_each_member's_sign": {"agree": 7, "disagree": 0}, "on_each_pair's_order": {"agree": 19, "disagree": 0, "too_close_to_tell": 2}, "mean_difference": -0.0686, "mean_absolute_difference_as_percent_of_the_mean_size": 0.7, "mean_absolute_difference_in_changes_between_members_as_percent_of_their_mean_size": 5.9}}}, {"quantity": "the threshold at 0 K of dissociative attachment, with the electron on what remains, in eV", "methods_and_checks": ["A threshold is the least energy that an electron has to bring for the parts at rest, with no barrier or resonance calculated, and a negative one means that the step gives out energy. Single points in PySCF, in a triple-zeta basis with diffuse functions (quadruple zeta for CCSD(T)), on ωB97X-D3(BJ) structures, with a shared spin–orbit shift and, unless the value is vertical, zero-point energy. A member may never have been made. Each ion has the lowest form that any start reached. Other isomers weren't searched for, and may lie lower. Thresholds of attachment aren't checked against measurements."], "members": [{"member": "e⁻ + TaH4 → TaH3⁻ + H (X = H)", "ωB97M-V": 2.2, "PBE0-D3(BJ)": 1.98, "r²SCAN-D4": 1.97, "B2GP-PLYP-D3(BJ)": 2.21, "CCSD(T)": 2.14}, {"member": "e⁻ + TaMe4 → TaMe3⁻ + CH3 (X = Me)", "note": "The methods disagree on the spin of TaMe3⁻: the quartet is lower in PBE0-D3(BJ) and r²SCAN-D4, by up to 0.04 eV. The relaxed TaMe3⁻ is taken as the doublet in every method. TaMe4 keeps 1 imaginary mode, of up to 132i cm⁻¹, which pushing the atoms that way didn't remove. Its own record has more doubts.", "ωB97M-V": 2.84, "PBE0-D3(BJ)": 2.83, "r²SCAN-D4": 2.71, "B2GP-PLYP-D3(BJ)": 2.84, "CCSD(T)": 2.53}, {"member": "e⁻ + TaCl4 → TaCl3⁻ + Cl (X = Cl)", "note": "The doublet of TaCl3⁻ lies too close to its quartet to be sure of its spin.", "ωB97M-V": 3.0, "PBE0-D3(BJ)": 2.99, "r²SCAN-D4": 3.15, "B2GP-PLYP-D3(BJ)": 3.15, "CCSD(T)": 2.96}, {"member": "e⁻ + TaI4 → TaI3⁻ + I (X = I)", "ωB97M-V": 0.93, "PBE0-D3(BJ)": 1.21, "r²SCAN-D4": 1.26, "B2GP-PLYP-D3(BJ)": 1.6, "CCSD(T)": 1.11}, {"member": "e⁻ + Ta(NH2)4 → Ta(NH2)3⁻ + NH2 (X = NH2, amido)", "note": "In the reference determinant of CCSD(T), Ta(NH2)3⁻ is a mixture of spins (⟨S²⟩ is 1.12, against 0.75 for a pure doublet), which makes CCSD(T) and B2GP-PLYP-D3(BJ) less sure.", "ωB97M-V": 4.08, "PBE0-D3(BJ)": 3.96, "r²SCAN-D4": 3.89, "B2GP-PLYP-D3(BJ)": 4.13, "CCSD(T)": 3.8}, {"member": "e⁻ + Ta(NMe2)4 → Ta(NMe2)3⁻ + NMe2 (X = NMe2, dimethylamido)", "note": "In the reference determinant of B2GP-PLYP-D3(BJ), Ta(NMe2)3⁻ is a mixture of spins (⟨S²⟩ is 1.46, against 0.75 for a pure doublet), which makes B2GP-PLYP-D3(BJ) less sure. In B2GP-PLYP-D3(BJ), Ta(NMe2)3⁻ slid away from the electronic state that it started in.", "ωB97M-V": 3.77, "PBE0-D3(BJ)": 3.65, "r²SCAN-D4": 3.48, "B2GP-PLYP-D3(BJ)": 4.05}, {"member": "e⁻ + Ta(OH)4 → Ta(OH)3⁻ + OH (X = OH, hydroxo)", "note": "In the reference determinant of B2GP-PLYP-D3(BJ), Ta(OH)3⁻ is a mixture of spins (⟨S²⟩ is 0.93, against 0.75 for a pure doublet), which makes B2GP-PLYP-D3(BJ) less sure.", "ωB97M-V": 4.48, "PBE0-D3(BJ)": 4.43, "r²SCAN-D4": 4.57, "B2GP-PLYP-D3(BJ)": 4.51, "CCSD(T)": 4.3}, {"member": "e⁻ + Ta(OMe)4 → Ta(OMe)3⁻ + OCH3 (X = OMe, methoxo)", "note": "In the reference determinant of B2GP-PLYP-D3(BJ), Ta(OMe)3⁻ is a mixture of spins (⟨S²⟩ is 1.07, against 0.75 for a pure doublet), which makes B2GP-PLYP-D3(BJ) less sure.", "ωB97M-V": 4.15, "PBE0-D3(BJ)": 4.11}, {"member": "e⁻ + Ta(OEt)4 → Ta(OEt)3⁻ + OEt (X = OEt, ethoxo)", "note": "In the reference determinant of B2GP-PLYP-D3(BJ), Ta(OEt)3⁻ is a mixture of spins (⟨S²⟩ is 1.01, against 0.75 for a pure doublet), which makes B2GP-PLYP-D3(BJ) less sure. OEt keeps 1 imaginary mode, of up to 64i cm⁻¹, which pushing the atoms that way didn't remove.", "ωB97M-V": 4.14, "PBE0-D3(BJ)": 4.11, "r²SCAN-D4": 4.18, "B2GP-PLYP-D3(BJ)": 4.37}, {"member": "e⁻ + Ta(SH)4 → Ta(SH)3⁻ (rearranged) + SH (X = SH, sulfanyl)", "note": "Ta(SH)3⁻ has 2 stretched or broken Ta–H bonds (2.83, 2.99 Å) and 1 stretched or broken S–H bond (3.21 Å). So this value isn't comparable with an intact ion's.", "ωB97M-V": 0.34, "PBE0-D3(BJ)": 0.5, "r²SCAN-D4": 0.43, "B2GP-PLYP-D3(BJ)": 0.39, "CCSD(T)": 0.23}]}]}